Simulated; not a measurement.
{"material": "amorphous SiO₂/largely crystalline HfO₂ with an oxide layer of 50% Nb and 50% Tm", "family": "dipole layers between amorphous silica and largely crystalline hafnia", "design": {"dopant": "Tm", "codopant": "Nb", "share": 50}, "added_cations_1e14_per_cm2": {"Nb": 3.63, "Tm": 3.63}, "method": "Learned potentials made this structure. NEP89 quenched the two films, and PET-MAD relaxed them, and then, with every mass set to 25 u, melted the middle of the stack at 5000 K, held it at 3200 K for 4.5 ps, cooled it to 1400 K in 9 ps and then to 100 K, and relaxed it. r²SCAN in our DFT code at 500 eV (PAW, Γ point, dipole correction) then relaxed it for up to 12 steps, towards 0.12 eV/Å. Atoms tagged 0 stayed where the potentials put them, and those tagged 2 moved as one body. The undoped stacks' and crystalline oxides' values were calculated beforehand in our DFT code, with the same PAW files. A threshold shift is the vacuum step of a blank, which is the same stack with a layer of HfO₂, less this stack's. The learned potential is poor for open 4f shells, so it melted Lu in place of Tm, and only the DFT relaxation tells the two apart. There Tm is trivalent, with its 4f electrons held in the core, so their levels are left out of the gap.", "check_against_measurements": "This method missed its check: for six elements, differences between mean shifts were 0.32 V off, where 0.25 was allowed and predicting no change gives 0.44. That supports a large change's direction, and not its size. The other quantities are unchecked. No measured shift was compared for Nb. No measured shift was compared for Tm.", "limits": "There is no silicon channel, gate metal or fixed charge, and the layer was put at the interface by hand. The potentials have no explicit long-range electrostatics. PET-MAD's energies favour large dipoles more than r²SCAN's do, so it probably exaggerates differences between layers. The slab's free faces can set its gap. The melt's height is fixed by an assumed volume for each oxide, which the added thickness mostly repeats.", "note": "This is one small glass. Its step scatters from glass to glass by 0.6 to 1.2 V, depending on the layer, so only the mean of many is a prediction. A state's shares are as our DFT code divides it among the atoms, and another division would give other shares.", "caution": "Some of these results are doubtful; see the notes after them.", "zero_of_the_shifts": "The blank only adds HfO₂ to HfO₂, which should shift nothing, yet its vacuum step lies 0.26 ± 0.05 V from that of the stack with no layer, for an unknown cause. So the zero of these shifts is unsure by about that much, and those from the blank were mostly more negative than the measured ones. This layer's mean shift is negative from the blank and positive from the stack with no layer, so the calculation doesn't show which way it moves a threshold.", "threshold_shift_of_all_cells_V": {"mean": -0.153, "standard_error": 0.073, "cells": 128, "mean_from_the_stack_with_no_layer": 0.112}, "r2SCAN": {"vacuum_step_hafnia_less_silica_eV": -0.857, "slab_gap_eV": 3.542, "highest_filled_state_shares": {"O": 0.95, "Si": 0.0, "Hf": 0.05, "Nb": 0.01, "Tm": 0.0}, "lowest_empty_state_shares": {"O": 0.32, "Si": 0.01, "Hf": 0.03, "Nb": 0.63, "Tm": 0.01}, "threshold_shift_V": -0.761, "largest_force_left_eV_per_angstrom": 0.096, "dopants": {"Nb": {"effective_coordination_number": 4.69, "oxygen_bond_angstrom": 1.927, "share_of_its_oxygens_on_Si": 0.15, "share_of_its_oxygens_on_Hf": 0.6}, "Tm": {"effective_coordination_number": 5.73, "oxygen_bond_angstrom": 2.245, "share_of_its_oxygens_on_Si": 0.21, "share_of_its_oxygens_on_Hf": 0.58}}, "Si_O_Si_bridges": 44, "oxygens_on_one_Si": 8, "O_O_bonds": 0}, "structure_from_the_learned_potentials": {"cell_angstrom": [10.5, 10.5, 29.0], "elements": "O O O O Si O Si O O O O O Si O O Si Si Si O Si Si O O O Si O Si O O Si O O O Si O O O O O Si Si O O Si O O O O O Si Si O O O O O O Si Si O Si O O O Si Si O O Si O O Si O O Hf Hf O O O O O O O O O Hf Hf O Hf O Hf Hf Hf Hf O O Hf O Hf O O O O O O O O Hf Hf O Hf Hf Hf O O O Hf O O O O O O Hf O Hf O O O O O O Hf Hf O O O Hf O O O O Hf Hf O O Nb O O Nb O O Tm O O O O O Nb O O Tm Nb O O O Tm Tm", "tags": "101100001101111010111001000011101101111100010001011101000000111001010010112112121122211212111222212212111212222211222221211211111212212111122212111111111111111111111111", "positions_angstrom": [[3.391, 8.991, 9.254], [8.443, 6.073, 7.588], [6.224, 5.706, 12.038], [5.27, 10.116, 11.709], [9.724, 2.888, 8.069], [2.887, 0.908, 7.774], [4.263, 3.494, 6.742], [10.034, 6.24, 5.578], [0.887, 9.431, 9.798], [9.721, 1.974, 11.816], [4.219, 4.968, 6.075], [10.156, 6.634, 9.926], [3.679, 1.692, 8.98], [4.761, 6.914, 10.224], [0.488, 7.807, 12.2], [7.697, 0.242, 5.599], [2.346, 4.936, 12.862], [8.454, 5.959, 5.955], [7.384, 0.963, 11.057], [0.815, 6.68, 11.068], [4.789, 6.351, 11.734], [3.634, 6.554, 7.936], [2.22, 6.694, 5.772], [2.189, 3.332, 13.1], [1.938, 1.7, 6.687], [7.77, 4.581, 5.364], [6.352, 8.117, 5.859], [4.83, 7.526, 5.714], [7.9, 5.612, 10.05], [6.053, 0.289, 10.474], [7.575, 3.43, 11.22], [3.028, 2.708, 5.986], [8.922, 8.842, 8.794], [9.144, 5.701, 9.025], [8.655, 2.882, 6.882], [9.061, 2.052, 9.306], [4.425, 7.658, 12.712], [3.711, 5.196, 12.006], [7.286, 0.296, 15.13], [8.461, 2.132, 10.823], [7.491, 9.409, 8.242], [9.236, 10.458, 5.155], [0.541, 7.594, 7.673], [2.4, 9.91, 10.207], [6.641, 9.567, 5.127], [3.904, 3.24, 8.334], [10.012, 4.357, 8.704], [6.557, 9.626, 9.512], [6.643, 8.289, 7.441], [3.474, 7.349, 9.343], [7.596, 5.019, 11.525], [2.735, 9.523, 11.759], [7.672, 0.173, 7.233], [9.598, 9.552, 13.742], [0.144, 10.117, 7.44], [0.609, 8.67, 5.272], [5.844, 3.1, 6.571], [0.024, 8.908, 8.521], [0.727, 7.261, 6.072], [7.322, 1.73, 5.047], [0.158, 8.312, 13.725], [1.059, 5.285, 11.865], [2.171, 6.94, 10.213], [1.306, 0.767, 5.515], [0.179, 10.134, 5.81], [4.151, 9.329, 12.557], [0.671, 2.4, 7.488], [8.631, 5.264, 12.739], [3.73, 6.478, 6.339], [7.495, 7.1, 5.313], [5.148, 1.297, 9.557], [7.357, 3.101, 5.953], [7.645, 8.651, 19.865], [10.165, 7.081, 18.407], [7.406, 7.066, 23.525], [1.192, 3.673, 19.871], [9.463, 9.277, 16.435], [8.554, 1.816, 23.953], [2.312, 5.36, 20.112], [8.88, 3.568, 22.14], [8.046, 0.115, 18.387], [10.313, 8.872, 20.302], [3.304, 5.312, 23.95], [0.906, 3.563, 21.947], [0.867, 8.816, 23.906], [1.386, 0.153, 19.91], [8.931, 1.899, 18.684], [8.555, 8.814, 23.953], [6.308, 3.49, 19.788], [6.154, 3.568, 21.94], [3.809, 8.779, 18.613], [0.488, 2.378, 13.229], [1.15, 7.114, 19.836], [7.406, 3.566, 23.526], [3.31, 8.82, 23.949], [6.113, 8.818, 23.894], [4.746, 8.818, 22.42], [10.303, 3.545, 18.398], [9.997, 8.817, 22.431], [3.309, 1.817, 23.949], [7.575, 6.723, 17.831], [3.625, 3.566, 22.132], [9.427, 1.679, 16.599], [2.335, 8.826, 20.099], [2.942, 0.154, 18.454], [3.63, 7.067, 22.14], [7.506, 1.826, 20.139], [4.745, 1.818, 22.419], [7.409, 0.065, 23.526], [0.865, 1.818, 23.908], [9.997, 1.817, 22.432], [2.159, 3.565, 23.53], [6.424, 0.01, 19.749], [5.532, 9.838, 18.054], [8.878, 7.069, 22.135], [6.109, 5.317, 23.897], [2.159, 7.066, 23.531], [6.156, 7.065, 21.938], [0.908, 7.069, 21.946], [4.99, 5.346, 20.267], [3.629, 0.069, 22.133], [2.542, 7.094, 18.282], [4.424, 5.783, 16.343], [2.164, 0.066, 23.531], [2.365, 3.903, 17.99], [6.471, 7.02, 19.872], [7.553, 5.325, 20.024], [10.296, 1.746, 20.256], [5.034, 1.678, 20.006], [0.861, 5.321, 23.898], [7.758, 3.545, 18.284], [8.551, 5.319, 23.949], [4.743, 5.316, 22.422], [3.711, 5.409, 18.576], [6.113, 1.819, 23.893], [5.067, 8.803, 20.322], [10.252, 5.317, 20.262], [9.007, 5.281, 18.536], [2.08, 1.801, 16.721], [8.882, 0.066, 22.14], [0.908, 0.065, 21.951], [6.157, 0.066, 21.94], [9.23, 8.919, 18.556], [9.993, 5.32, 22.425], [9.603, 5.056, 16.455], [2.69, 1.042, 10.165], [9.065, 5.413, 14.655], [4.098, 9.724, 14.097], [4.68, 1.545, 16.773], [9.075, 0.147, 15.309], [3.385, 9.013, 16.552], [2.333, 2.029, 19.855], [5.344, 10.219, 15.919], [4.848, 3.662, 18.353], [10.152, 3.729, 14.37], [5.758, 8.027, 15.549], [1.444, 8.66, 14.657], [7.259, 5.584, 15.216], [6.122, 6.534, 16.473], [0.46, 1.071, 14.687], [2.343, 5.845, 14.172], [1.613, 10.244, 16.42], [3.534, 2.112, 18.06], [9.865, 7.049, 14.449], [5.139, 7.05, 18.322], [0.321, 10.308, 18.249], [3.37, 7.558, 14.934], [0.491, 3.199, 16.4]]}, "structure_after_r2SCAN": {"cell_angstrom": [10.5, 10.5, 29.0], "elements": "O O O O Si O Si O O O O O Si O O Si Si Si O Si Si O O O Si O Si O O Si O O O Si O O O O O Si Si O O Si O O O O O Si Si O O O O O O Si Si O Si O O O Si Si O O Si O O Si O O Hf Hf O O O O O O O O O Hf Hf O Hf O Hf Hf Hf Hf O O Hf O Hf O O O O O O O O Hf Hf O Hf Hf Hf O O O Hf O O O O O O Hf O Hf O O O O O O Hf Hf O O O Hf O O O O Hf Hf O O Nb O O Nb O O Tm O O O O O Nb O O Tm Nb O O O Tm Tm", "tags": "101100001101111010111001000011101101111100010001011101000000111001010010112112121122211212111222212212111212222211222221211211111212212111122212111111111111111111111111", "positions_angstrom": [[3.404, 9.004, 9.233], [8.443, 6.073, 7.588], [6.264, 5.71, 12.022], [5.242, 10.066, 11.669], [9.724, 2.888, 8.069], [2.887, 0.908, 7.774], [4.263, 3.494, 6.742], [10.034, 6.24, 5.578], [0.888, 9.43, 9.791], [9.688, 1.931, 11.782], [4.219, 4.968, 6.075], [10.18, 6.619, 9.889], [3.67, 1.693, 8.981], [4.813, 6.935, 10.182], [0.557, 7.675, 12.15], [7.697, 0.242, 5.599], [2.404, 4.8, 12.717], [8.454, 5.959, 5.955], [7.358, 0.945, 11.049], [0.863, 6.587, 11.0], [4.825, 6.318, 11.67], [3.634, 6.554, 7.936], [2.22, 6.694, 5.772], [2.292, 3.187, 12.906], [1.938, 1.7, 6.687], [7.77, 4.581, 5.364], [6.352, 8.117, 5.859], [4.83, 7.526, 5.714], [7.895, 5.619, 10.015], [6.033, 0.272, 10.463], [7.541, 3.413, 11.154], [3.028, 2.708, 5.986], [8.92, 8.84, 8.79], [9.147, 5.699, 9.013], [8.655, 2.882, 6.882], [9.05, 2.039, 9.285], [4.394, 7.602, 12.652], [3.772, 5.13, 11.884], [7.365, 0.163, 14.978], [8.433, 2.112, 10.796], [7.491, 9.409, 8.242], [9.236, 10.458, 5.155], [0.541, 7.594, 7.673], [2.4, 9.904, 10.188], [6.641, 9.567, 5.127], [3.904, 3.24, 8.334], [10.012, 4.357, 8.704], [6.544, 9.624, 9.494], [6.643, 8.289, 7.441], [3.508, 7.364, 9.326], [7.613, 4.995, 11.478], [2.711, 9.501, 11.736], [7.672, 0.173, 7.233], [9.698, 9.457, 13.592], [0.144, 10.117, 7.44], [0.609, 8.67, 5.272], [5.844, 3.1, 6.571], [0.024, 8.908, 8.521], [0.727, 7.261, 6.072], [7.322, 1.73, 5.047], [0.208, 8.188, 13.655], [1.131, 5.15, 11.706], [2.211, 6.926, 10.17], [1.306, 0.767, 5.515], [0.179, 10.134, 5.81], [4.129, 9.276, 12.515], [0.671, 2.4, 7.488], [8.722, 5.204, 12.618], [3.73, 6.478, 6.339], [7.495, 7.1, 5.313], [5.131, 1.288, 9.551], [7.357, 3.101, 5.953], [7.739, 8.474, 19.675], [10.238, 6.919, 18.236], [7.501, 6.887, 23.345], [1.286, 3.504, 19.703], [9.569, 9.16, 16.265], [8.649, 1.637, 23.773], [2.406, 5.189, 19.944], [8.975, 3.389, 21.96], [8.147, -0.045, 18.224], [10.405, 8.704, 20.125], [3.399, 5.134, 23.771], [1.001, 3.384, 21.768], [0.962, 8.637, 23.726], [1.494, -0.01, 19.746], [9.024, 1.742, 18.512], [8.65, 8.635, 23.774], [6.408, 3.327, 19.612], [6.25, 3.389, 21.761], [3.893, 8.607, 18.458], [0.59, 2.237, 13.079], [1.231, 6.946, 19.659], [7.501, 3.387, 23.347], [3.405, 8.641, 23.77], [6.209, 8.639, 23.715], [4.841, 8.639, 22.24], [10.391, 3.375, 18.233], [10.093, 8.638, 22.251], [3.404, 1.638, 23.769], [7.636, 6.536, 17.653], [3.72, 3.387, 21.952], [9.536, 1.548, 16.433], [2.425, 8.646, 19.934], [3.058, -0.008, 18.326], [3.725, 6.888, 21.96], [7.602, 1.668, 19.963], [4.84, 1.639, 22.24], [7.504, -0.114, 23.347], [0.96, 1.639, 23.728], [10.092, 1.638, 22.252], [2.254, 3.386, 23.35], [6.531, -0.165, 19.577], [5.628, 9.67, 17.894], [8.973, 6.89, 21.955], [6.204, 5.138, 23.717], [2.254, 6.887, 23.351], [6.251, 6.886, 21.759], [1.003, 6.89, 21.766], [5.083, 5.186, 20.086], [3.724, -0.11, 21.953], [2.612, 6.917, 18.102], [4.479, 5.631, 16.143], [2.259, -0.113, 23.352], [2.454, 3.744, 17.805], [6.554, 6.853, 19.692], [7.649, 5.157, 19.862], [10.392, 1.567, 20.077], [5.125, 1.508, 19.812], [0.956, 5.142, 23.719], [7.84, 3.383, 18.104], [8.647, 5.14, 23.77], [4.838, 5.137, 22.242], [3.786, 5.241, 18.416], [6.208, 1.64, 23.714], [5.169, 8.617, 20.147], [10.348, 5.149, 20.081], [9.092, 5.116, 18.373], [2.18, 1.624, 16.588], [8.977, -0.113, 21.961], [1.003, -0.114, 21.771], [6.252, -0.113, 21.76], [9.33, 8.764, 18.385], [10.088, 5.141, 22.246], [9.727, 4.905, 16.316], [2.671, 1.043, 10.158], [9.167, 5.27, 14.535], [4.093, 9.658, 14.049], [4.775, 1.404, 16.609], [9.156, 0.041, 15.156], [3.475, 8.852, 16.426], [2.432, 1.877, 19.7], [5.433, 10.062, 15.778], [4.934, 3.506, 18.191], [10.287, 3.619, 14.207], [5.848, 7.847, 15.371], [1.512, 8.495, 14.567], [7.358, 5.371, 15.076], [6.194, 6.344, 16.293], [0.576, 0.957, 14.539], [2.361, 5.674, 14.047], [1.693, 10.083, 16.26], [3.64, 1.952, 17.902], [9.891, 6.952, 14.391], [5.215, 6.873, 18.13], [0.429, 10.142, 18.09], [3.424, 7.369, 14.853], [0.636, 3.068, 16.244]]}, "notes_on_the_results": {"known_limit": "Where our DFT code holds a lanthanide's 4f shell in the core, it uses pslibrary's PAW files with an added f projector. That projector was set by agreement with VASP, so a repeat in VASP isn't wholly independent. "}, "run_times": ["melt and quench of 2 cells with the learned potential PET-MAD, 64 runs (168 atoms): 2,195 to 6,364 s each on 4 vCPUs (AMD EPYC, Intel Xeon).", "r²SCAN relaxation in our DFT code, 128 runs (168 atoms): 156 to 834 s each on 16 vCPUs (AMD EPYC, Intel Xeon).", "HSE06 single point in our DFT code, 4 runs (168 atoms): 662 to 961 s each on 16 vCPUs (AMD EPYC)."]}